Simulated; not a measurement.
{"formula": "Sr12Zn5In", "space_group": "Immm", "property": "plasma frequency and Fermi velocity", "method": {"name": "r²SCAN", "program": "The DFT code and BoltzTraP2 26.3.1", "known_error": "In our tests on 28 metals, its plasma frequencies missed the measured ones by 13% in the median and were mostly too high, most of all in the magnets Fe and FeSn, at 1.7 and 2.6 times the measured."}, "notes": ["BoltzTraP2 interpolated the bands from 1000 irreducible k-points. The sums over the Fermi surface are at 300 K, without spin–orbit coupling. The plasma frequency is Drude's, unscreened. All electrons are taken to have one mean free path λ, which isn't calculated. Correlations that make electrons heavier are left out.", "These are the figures of the magnetic order that is given, and can change much with that order.", "The remaining notes are on the crystal's structure and ground state.", "r²SCAN can give a metal moments that are too large, or that the real one lacks, and can choose the wrong order."], "caution": "The crystal's structure or ground state is in some doubt; see the notes after the results.", "structure": {"cell": {"a": 10.62, "b": 11.222, "c": 11.609}, "sites": [["Sr", "8l", 0, 0.1839, 0.2452], ["Sr", "8m", 0.3097, 0, 0.3351], ["Sr", "8n", 0.2749, 0.1766, 0], ["Zn", "2a", 0, 0, 0], ["Zn", "4g", 0, 0.338, 0], ["Zn", "4j", 0.5, 0, 0.1093], ["In", "2c", 0.5, 0.5, 0]], "relaxed_in": "r²SCAN", "starting_structure": "a calculated one from the Alexandria database"}, "values": {"plasma_frequency_eV": 1.81, "rms_fermi_velocity_1e5_m_per_s": 2.75, "resistivity_times_mean_free_path_1e-16_ohm_m2": 44.8, "lowest_plasma_frequency_eV": 1.66, "highest_plasma_frequency_eV": 2.02, "resistivity_times_mean_free_path_along_best_axis_1e-16_ohm_m2": 35.7, "resistivity_times_mean_free_path_along_worst_axis_1e-16_ohm_m2": 54.5, "spin_polarisation_of_current_percent": -5}, "ground_state": {"method": "r²SCAN", "program": "dft", "energy_above_hull_meV_per_atom": 26, "magnetic_order": "ferromagnetic", "kind_of_order_is_decided_in_this_method": false}, "notes_on_the_results": {"notes": ["The plasma frequency is 2.02 eV along a, 1.73 along c and 1.66 along b, with a root mean square of 1.81.", "The resistivity times λ is 35.7 × 10⁻¹⁶ Ω m² along a, 48.6 along c and 54.5 along b, with a harmonic mean of 44.8.", "The mean plasma frequency is 1.25 eV for the majority spin and 1.32 eV for the minority spin, which add in squares. In these sums the two spins have 0.29 and 0.35 states per eV and atom, with root-mean-square velocities of 2.83 and 2.68 × 10⁵ m/s. With one relaxation time, the current's spin polarisation is 5%, in favour of the minority spin.", "The remaining notes are on the crystal's structure and ground state.", "The magnetic order is undecided, since the lowest states are too close to rank with confidence."]}, "run_times": {"this_property": ["r²SCAN single point with band energies, 10 runs (18 atoms, 192 k-points, spin-polarised): from 1.8 min (bands at 25 k-points) to 6.0 min (bands at 365 k-points) on 16 vCPUs (Intel Xeon), summing to 43 min.", "BoltzTraP2, band interpolation and Boltzmann transport, 5 runs (18 atoms): from 4 s (23 bands, 58 irreducible k-points) to 11 s (24 bands, 1,000 irreducible k-points) on 4 vCPUs (AMD EPYC), summing to 29 s.", "Together these used 11 vCPU-hours."]}}